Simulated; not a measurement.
{"formula": "KTc2O2F9", "space_group": "P2/c", "property": "electric field gradients and quadrupole couplings", "method": {"name": "r²SCAN+rVV10", "program": "dft", "known_error": "In our tests on 74 crystals, none a known magnet or with a U, 83 quadrupole couplings lay typically 10% from the measured ones, but small ones can be far off, and in four salts with nearly degenerate d orbitals Fe's Mössbauer splittings were mostly 1.6 to 3 times too large."}, "notes": ["The gradients are for atoms at rest. Vzz is the tensor's principal value of largest size. A coupling is the size of eQVzz/h, for the isotope's tabulated quadrupole moment Q (Stone, IAEA, INDC(NDS)-0833, 2021). A site's number counts its element's sites in the structure's order.", "The gradients are those of the magnetic state, whose order, uneven filling of the orbitals or slight distortion can give a site a gradient or an asymmetry that the structure's symmetry forbids. Where it makes a site's atoms differ, the largest is given. An NQR line leaves out the hyperfine field of that order, which would split it.", "The remaining notes are on the crystal's structure and ground state.", "Without a U, the gap in r²SCAN+rVV10 of a compound with moments on an open d shell can be several times too narrow.", "r²SCAN+rVV10 can choose the wrong magnetic order, or give one to a crystal that really has none."], "caution": "The crystal's structure or ground state is in some doubt; see the notes after the results.", "values": {"sites": {"K": {"Vzz_1e21_V_per_m2": -0.24, "asymmetry": 0.25, "Vzz_axis": "at 70° to its shortest bond (to F)", "isotope": "39K", "quadrupole_coupling_size_MHz": 0.356, "highest_NQR_line_MHz": 0.18}, "Tc": {"Vzz_1e21_V_per_m2": 19.2, "asymmetry": 0.06, "isotope": "99Tc", "quadrupole_coupling_size_MHz": 59.8, "highest_NQR_line_MHz": 9.97}, "O": {"Vzz_1e21_V_per_m2": -4.39, "asymmetry": 0.09, "isotope": "17O", "quadrupole_coupling_size_MHz": 2.72, "highest_NQR_line_MHz": 0.814}, "F1": {"Vzz_1e21_V_per_m2": 9.31, "asymmetry": 0.2}, "F2": {"Vzz_1e21_V_per_m2": 12.5, "asymmetry": 0.25}, "F3": {"Vzz_1e21_V_per_m2": 12.0, "asymmetry": 0.33}, "F4": {"Vzz_1e21_V_per_m2": 12.3, "asymmetry": 0.37}, "F5": {"Vzz_1e21_V_per_m2": 12.6, "asymmetry": 0.25}}}, "structure": {"cell": {"a": 5.414, "b": 4.926, "c": 14.651, "beta": 105.6}, "sites": [["K", "2e", 0, 0.1547, 0.25], ["Tc", "4g", 0.358, 0.2588, 0.6089], ["O", "4g", 0.2471, 0.3875, 0.5033], ["F", "2f", 0.5, 0.9017, 0.25], ["F", "4g", 0.1076, 0.3802, 0.666], ["F", "4g", 0.1875, 0.0751, 0.0942], ["F", "4g", 0.3517, 0.0758, 0.9041], ["F", "4g", 0.4275, 0.4582, 0.3344]], "relaxed_in": "r²SCAN+rVV10", "starting_structure": "a guess, made by putting other elements into another crystal's structure, and relaxing or resizing it with learned potentials"}, "ground_state": {"method": "r²SCAN+rVV10", "program": "dft", "energy_above_hull_meV_per_atom": 0, "magnetic_order": "ferromagnetic", "kind_of_order_is_decided_in_this_method": false}, "notes_on_the_results": {"notes": ["The remaining notes are on the crystal's structure and ground state.", "The magnetic order is undecided, since the lowest states are too close to rank with confidence.", "The gap depends on the order: in r²SCAN+rVV10 and on the same k-points, another state, with opposed spins and no net moment, has a gap that is 0.14 eV wider."]}, "run_times": {"this_property": ["r²SCAN+rVV10 single point with electric field gradients (28 atoms, 120 k-points, spin-polarised): 55 s on 16 vCPUs (Intel Xeon)."]}}